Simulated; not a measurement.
{"title": "an adsorbed RuF taking F from the terrace, and leaving as RuF₂, on Ru(0001) with 4 F on the cell's terrace", "sort": "a metal adatom's uptake of a ligand, and its desorption", "process": "chemical etching, by neutral molecules or atoms in a vacuum, with no ions, light or solvent", "equation": "*RuF + *F → RuF₂(g)", "notation": "A star marks an atom or group that is bound to the metal, and (g) one molecule in the gas. The adatom is written with every ligand that touches it, whether or not that also touches the terrace.", "surface": "Ru(0001), with one Ru adatom as *RuF, and 4 further F on the terrace in each cell (4.0 per nm²). A learned potential relaxed 240 arrangements, and DFT 3 of the lowest that have just those ligands on the adatom, a further F near it and a whole terrace. The lowest that kept those ligands and the terrace in DFT is used, and another form may be lower.", "series": [{"series": "A metal's adatom takes a ligand from the terrace and desorbs (the element that it takes: F; the atoms of that element that it already has: 1; its other ligands, which are O atoms: 0; the atoms of that element on the cell's terrace: 4)", "what_changes": "the metal and its face", "here": "Ru on Ru(0001)"}, {"series": "A metal's adatom takes a ligand from the terrace and desorbs (the metal and its face: Ru on Ru(0001); the atoms of that element that it already has: 1; its other ligands, which are O atoms: 0; the atoms of that element on the cell's terrace: 4)", "what_changes": "the element that it takes", "here": "F"}, {"series": "A metal's adatom takes a ligand from the terrace and desorbs (the metal and its face: Ru on Ru(0001); the element that it takes: F; its other ligands, which are O atoms: 0; the atoms of that element on the cell's terrace: 4)", "what_changes": "the atoms of that element that it already has", "here": 1}, {"series": "A metal's adatom takes a ligand from the terrace and desorbs (the metal and its face: Ru on Ru(0001); the element that it takes: F; the atoms of that element that it already has: 1; the atoms of that element on the cell's terrace: 4)", "what_changes": "its other ligands, which are O atoms", "here": 0}, {"series": "A metal's adatom takes a ligand from the terrace and desorbs (the metal and its face: Ru on Ru(0001); the element that it takes: F; the atoms of that element that it already has: 1; its other ligands, which are O atoms: 0)", "what_changes": "the atoms of that element on the cell's terrace", "here": 4}], "method": {"slab": "The slab was cut from the bulk crystal, with 4 atomic layers. The lowest 2 are held at the bulk's places. For this record DFT relaxed all but the 32 held atoms of the slab's 70 (Ru₆₅F₅), in a periodic cell of 10.79 by 10.79 Å at 120° (1.01 nm²) that is 22.5 Å high.", "dft": "Plane-wave PAW DFT, with a cutoff of 570 eV (around which the plane waves fade out), a 3×3 mesh of k-points shifted from Γ by 0.5 and 0.5 of a step, Gaussian smearing of 0.2 eV and a dipole correction. Each gas is one molecule in a box, at the same cutoff. Structures were converged on r²SCAN+rVV10's own forces, to 0.03 eV/Å unless a doubt says otherwise, by our optimiser, in which a learned potential only chooses the next point. Each energy is then a single point with a search for lower electronic states, magnetic ones included. The values in rev-vdW-DF2 and RPBE are such single points on r²SCAN+rVV10's structures, and not those methods' own minima or saddles. RPBE has no dispersion term, so can put a state that dispersion binds, as it does a large adsorbed molecule, far too high.", "search": "Paths were searched with the potential PET-MAD (PET-MAD-S 1.6, learned from r²SCAN without spin), with D3(BJ) added. From 2 choices of reacting atoms it relaxed 425 poses with the bonds half made, tried to climb from 24 of them to saddles, and drove the bonds from 40 other starts, and found 44 paths, repeats included. The choices were of these sorts: with F pulled along the terrace; with F pulled off the terrace. 3 of the lowest paths were then tried in DFT. Each saddle has a negative curvature in DFT, and was followed down on both sides. A lower path, or another reaction altogether, may exist. Beside those counts, a second search from 48 new starts, with another learned potential, offered DFT two further paths. A further search with the first potential set a terrace's F down all around the group, and pulled it in from 4 places where it came to rest. That gave no path, or none that looked clearly better, for DFT to follow. Lastly, a learned potential tried 256 hops, turns and uptakes, in search of a lower route, with any minima that the terrace's symmetry or an exchange of like atoms relates taken as one. DFT sized 2 routes, by a few steps of relaxation at new minima, and across the proposed modes of new saddles. The record gives the best that DFT then followed, with each saddle converged and followed down on both sides. Not every saddle's vibrations were calculated, and at those without, only a few directions were tested for a second negative curvature.", "zero_point_terms": "They are harmonic, from the vibrations of 9 atoms at and around the reacting bonds, with all the others held.", "warnings": "The optimiser's points go through the program's interface for dynamics, which can warn of a trajectory's energy whenever the search jumps to an unrelated structure. A real change of electronic state at a given structure shows against its single point, and is then listed as a doubt."}, "known_errors": ["This sort of step hasn't been checked against measurements. In a related check of 14 measured bonds of H, O, Cl and I atoms to metals, r²SCAN+rVV10 overbound by a mean 12% (28% in the four with a halogen), where RPBE erred by 5%.", "In 25 such steps whose site and path were searched again, from other seeds and harder, the barrier moved by a mean 0.09 eV (16%). It fell by 0.1 to 0.2 eV in four, and rose by 0.1 to 0.5 eV in six. ", "Energies are electronic ones, extrapolated to no smearing, with no zero-point, thermal or entropy terms and no spin–orbit coupling. They hold for this slab and coverage, and the slab's size wasn't varied for this case.", "The adatom stands for one that a step edge, an ion or earlier etching has supplied, and the cost of making it isn't included. Real metals often etch through a thicker reacted layer, or as dimers and trimers, which weren't calculated."], "doubts": ["The leaving molecule has an open shell, for which semilocal DFT without spin–orbit coupling is less sure. That bears only on the energies to the gas."], "reacting_bonds": {"mechanism_searched": "The adatom binds one more F, which may also stay bound to the terrace. The path ends at the adsorbed RuF₂, if that has a minimum, and the desorption is then given only as an energy.", "bonds_to_form": ["Ru65–F67"], "bonds_free_to_break_or_stay": ["Ru53–F67", "Ru56–F67"]}, "outcome": "Two saddles were found on the path. The step's largest rise is from the surface before the step to the products apart. At the path's end the new ligand is on 1 terrace atom.", "values": [{"quantity": "barrier", "definition": "The energy of saddle 2 less that of the surface before the step. It's the path's largest rise from a minimum to a later saddle.", "eV": {"r²SCAN+rVV10": 0.43, "rev-vdW-DF2": 0.44, "RPBE": 0.45}, "agreement": "The slab's 2 methods with dispersion span 0.01 eV, or 2% of r²SCAN+rVV10's value.", "zero_point_term_to_add_eV": {"r²SCAN+rVV10": 0.0}}, {"quantity": "reverse barrier", "definition": "The energy of saddle 2 less that of the path's end. It's the largest such rise on the way back from the path's end, from a minimum that has the new bond, and before any clearly lower one that lacks it.", "eV": {"r²SCAN+rVV10": 0.2, "rev-vdW-DF2": 0.17, "RPBE": 0.2}, "agreement": "The slab's 2 methods with dispersion span 0.03 eV, or 15% of r²SCAN+rVV10's value.", "zero_point_term_to_add_eV": {"r²SCAN+rVV10": -0.02}}, {"quantity": "largest rise", "definition": "Each method's own largest rise from one state to a later one, between the reactants and the products, among the states that it calculated. In r²SCAN+rVV10 it's from the surface before the step to the products apart.", "eV": {"r²SCAN+rVV10": 4.05, "rev-vdW-DF2": 4.37, "RPBE": 3.1}, "agreement": "The slab's 2 methods with dispersion span 0.32 eV, or 8% of r²SCAN+rVV10's value.", "zero_point_term_to_add_eV": {"r²SCAN+rVV10": -0.03}}, {"quantity": "reaction energy", "definition": "The energy of the products apart less that of the surface before the step. It's negative where the step releases energy. The surface after is the lowest of 3 relaxed forms.", "eV": {"r²SCAN+rVV10": 4.05, "rev-vdW-DF2": 4.37, "RPBE": 3.1}, "agreement": "The slab's 2 methods with dispersion agree on the sign, and span 0.32 eV, or 8% of r²SCAN+rVV10's value. RPBE, without dispersion, has the same sign as r²SCAN+rVV10.", "zero_point_term_to_add_eV": {"r²SCAN+rVV10": -0.03}}, {"quantity": "reaction energy before anything leaves", "definition": "The energy of the path's end less that of the surface before the step. The path's end may not be the adsorbed product's lowest form.", "eV": {"r²SCAN+rVV10": 0.23, "rev-vdW-DF2": 0.26, "RPBE": 0.25}, "agreement": "The slab's 2 methods with dispersion agree on the sign, and span 0.03 eV, or 13% of r²SCAN+rVV10's value. RPBE, without dispersion, has the same sign as r²SCAN+rVV10.", "zero_point_term_to_add_eV": {"r²SCAN+rVV10": 0.02}}, {"quantity": "desorption energy of what leaves", "definition": "The energy of the products apart less that of the path's end. It includes the surface's relaxation afterwards, and no barrier to it was searched for. The path's end may not be the adsorbed product's lowest form.", "eV": {"r²SCAN+rVV10": 3.83, "rev-vdW-DF2": 4.11, "RPBE": 2.84}, "agreement": "The slab's 2 methods with dispersion agree on the sign, and span 0.28 eV, or 7% of r²SCAN+rVV10's value. RPBE, without dispersion, has the same sign as r²SCAN+rVV10.", "zero_point_term_to_add_eV": {"r²SCAN+rVV10": -0.04}}, {"quantity": "reaction energy to the lowest adsorbed product found", "definition": "The energy of the lowest adsorbed product found, less that of the surface before the step. It came from a later check, which compared the minima that DFT had already met with any new ones that a learned potential proposed and DFT relaxed. No path to it is given. In it the adatom is on 3 terrace atoms, and has F at 1.98 Å (on 1 terrace atom) and F at 1.98 Å (on 1 terrace atom). r²SCAN+rVV10 chose that product, and in RPBE the path's end is lower.", "eV": {"r²SCAN+rVV10": 0.09, "rev-vdW-DF2": 0.3, "RPBE": 0.4}, "agreement": "The slab's 2 methods with dispersion agree on the sign, and span 0.21 eV. RPBE, without dispersion, has the same sign as r²SCAN+rVV10."}, {"quantity": "desorption energy from the lowest adsorbed product found", "definition": "The energy of the products apart less that of this adsorbed product. No barrier to it was searched for. r²SCAN+rVV10 chose that product, and in RPBE the path's end is lower.", "eV": {"r²SCAN+rVV10": 3.96, "rev-vdW-DF2": 4.07, "RPBE": 2.7}, "agreement": "The slab's 2 methods with dispersion agree on the sign, and span 0.11 eV, or 3% of r²SCAN+rVV10's value. RPBE, without dispersion, has the same sign as r²SCAN+rVV10."}], "rate_constants": {"about": "log₁₀ of rates in s⁻¹ over one saddle at one site, by harmonic transition-state theory. Each takes its method's energies, and r²SCAN+rVV10's quantum vibrations of the atoms that the zero-point terms cover, with those under 50 cm⁻¹ raised to that. The spread is that of the methods with dispersion. It isn't the whole error, since tunnelling, other paths, anharmonic motion and the other atoms' entropy are left out. None is given where a barrier is too low for the theory, or from a molecule that the method binds by under 3kT. They haven't been checked against measurements, and aren't rates of growth or etching.", "tables": [{"of": "From the surface before the step over saddle 2. The products lie above this saddle, so the whole step can be far slower.", "rates": [{"celsius": 25, "log10_per_second": {"r²SCAN+rVV10": 5.0, "rev-vdW-DF2": 4.9, "RPBE": 4.6}, "spread_in_decades": 0.1}, {"celsius": 250, "log10_per_second": {"r²SCAN+rVV10": 8.1, "rev-vdW-DF2": 8.0, "RPBE": 7.9}, "spread_in_decades": 0.1}, {"celsius": 600, "log10_per_second": {"r²SCAN+rVV10": 9.8, "rev-vdW-DF2": 9.7, "RPBE": 9.6}, "spread_in_decades": 0.1}]}, {"of": "Backwards from the path's end over saddle 2.", "rates": [{"celsius": 25, "log10_per_second": {"r²SCAN+rVV10": 9.6, "rev-vdW-DF2": 10.0, "RPBE": 9.5}, "spread_in_decades": 0.4}, {"celsius": 250, "log10_per_second": {"r²SCAN+rVV10": 11.0, "rev-vdW-DF2": 11.2, "RPBE": 11.0}, "spread_in_decades": 0.2}, {"celsius": 600, "log10_per_second": {"r²SCAN+rVV10": 11.7, "rev-vdW-DF2": 11.9, "RPBE": 11.7}, "spread_in_decades": 0.2}]}]}, "notes": ["In the surface after the step the other adsorbed F atoms are in the lowest arrangement that was relaxed for this record, so the energies to the gas include their rearranging."], "states": {"about": "All of these are r²SCAN+rVV10's, unless a key names another method. An atom's number is its place in the cell, and a bonded neighbour is any atom within about 1.3 times the sum of the covalent radii, which at a saddle can be a mere contact. Energies count from the surface before the step, with any arriving gas far away. An imaginary wavenumber is from DFT's curvature along a direction that the optimiser's model gave, so its size is a lower limit. Atoms' moments are Hirshfeld's. Where a molecule has no bound empty level, its LUMO is a state of its box. A d band's centre is taken from 10 eV below the Fermi level to 5 eV above. The dipole is the whole cell's, and is positive where its positive end is on top.", "in_order": [{"state": "the surface before the step", "is": "a minimum", "energy_eV": 0.0, "lengths_Å": {"Ru65–F67": 4.73, "Ru53–F67": 2.23, "Ru56–F67": 2.27}, "bonded_neighbours_Å": {"Ru53": "F67 2.23, 9 Ru at 2.56 to 2.74", "Ru56": "F67 2.27, 9 Ru at 2.57 to 2.75", "Ru65": "F66 1.85, Ru60 2.36, Ru59 2.38, Ru55 2.38", "F67": "Ru52 2.23, Ru53 2.23, Ru56 2.27"}, "bader_charges_e": {"Ru53": 0.17, "Ru56": 0.16, "Ru65": 0.44, "F67": -0.65}, "work_function_eV": 6.23, "d_band_centres_from_the_fermi_level_eV": {"Ru53": -1.74, "Ru56": -1.72, "Ru65": -1.64}, "dipole_e_Å": -0.62}, {"state": "the path's start", "is": "a minimum", "energy_eV": 0.0, "lengths_Å": {"Ru65–F67": 4.73, "Ru53–F67": 2.23, "Ru56–F67": 2.27}}, {"state": "saddle 1", "is": "a saddle", "energy_eV": 0.03, "lengths_Å": {"Ru65–F67": 4.48, "Ru53–F67": 2.14, "Ru56–F67": 2.16}, "angles_deg": {"Ru53–F67–Ru65": 120, "Ru56–F67–Ru65": 53}, "imaginary_wavenumber_per_cm": 54, "bonded_neighbours_Å": {"Ru53": "F67 2.14, 9 Ru at 2.57 to 2.75", "Ru56": "F67 2.16, 9 Ru at 2.57 to 2.76", "Ru65": "F66 1.85, Ru60 2.35, Ru59 2.38, Ru55 2.38", "F67": "Ru53 2.14, Ru56 2.16"}, "bader_charges_e": {"Ru53": 0.2, "Ru56": 0.2, "Ru65": 0.44, "F67": -0.65}, "work_function_eV": 6.24, "dipole_e_Å": -0.63, "other_bonds_since_the_reactants": "Ru52–F67 parted"}, {"state": "intermediate 1", "is": "a minimum", "energy_eV": 0.0, "lengths_Å": {"Ru65–F67": 4.33, "Ru53–F67": 2.12, "Ru56–F67": 2.16}, "other_bonds_since_the_reactants": "Ru52–F70 formed, and Ru52–F67 parted"}, {"state": "saddle 2", "is": "a saddle", "energy_eV": 0.43, "lengths_Å": {"Ru65–F67": 2.28, "Ru53–F67": 4.13, "Ru56–F67": 2.47}, "angles_deg": {"Ru53–F67–Ru65": 140, "Ru56–F67–Ru65": 102}, "imaginary_wavenumber_per_cm": 105, "bonded_neighbours_Å": {"Ru53": "9 Ru at 2.54 to 2.71", "Ru56": "9 Ru at 2.56 to 2.75", "Ru65": "F66 1.86, F67 2.28, Ru59 2.31, Ru55 2.33, Ru60 2.53", "F67": "Ru60 2.12, Ru65 2.28"}, "bader_charges_e": {"Ru53": -0.01, "Ru56": 0.11, "Ru65": 0.63, "F67": -0.66}, "work_function_eV": 6.18, "dipole_e_Å": -0.59, "other_bonds_since_the_reactants": "Ru52–F70 and Ru60–F67 formed, and Ru52–F67 parted"}, {"state": "the path's end", "is": "a minimum", "energy_eV": 0.23, "lengths_Å": {"Ru65–F67": 2.03, "Ru53–F67": 5.12, "Ru56–F67": 3.5}, "bonded_neighbours_Å": {"Ru53": "9 Ru at 2.55 to 2.70", "Ru56": "9 Ru at 2.54 to 2.73", "Ru65": "F66 1.86, F67 2.03, Ru55 2.32, Ru59 2.32, Ru60 2.58", "F67": "Ru65 2.03, Ru60 2.12"}, "bader_charges_e": {"Ru53": -0.01, "Ru56": 0.01, "Ru65": 0.74, "F67": -0.62}, "work_function_eV": 6.21, "dipole_e_Å": -0.6, "other_bonds_since_the_reactants": "Ru52–F70 and Ru60–F67 formed, and Ru52–F67 parted"}, {"state": "the surface after the step", "is": "a minimum", "bonded_neighbours_Å": {"Ru53": "F69 2.27, 9 Ru at 2.57 to 2.72", "Ru56": "F69 2.21, 9 Ru at 2.56 to 2.75"}, "bader_charges_e": {"Ru53": 0.12, "Ru56": 0.16}, "work_function_eV": 5.48, "dipole_e_Å": -0.19}, {"state": "the leaving gas", "is": "a molecule of RuF₂", "lengths_Å": {"Ru65–F67": 1.87}, "bonded_neighbours_Å": {"Ru65": "F66 1.87, F67 1.87", "F67": "Ru65 1.87"}, "bader_charges_e": {"Ru65": 1.27, "F67": -0.64}, "moments_muB": {"molecule": 4.0, "Ru65": 3.52, "F66": 0.24, "F67": 0.24}, "homo_lumo_gap_eV": {"r²SCAN+rVV10": 1.95}}]}, "structures": {"about": "Positions in Å of the reacting groups and the atoms that hold them, with the vacuum along +z. The minima and saddles are r²SCAN+rVV10's. The slab is periodic in its plane, so two bonded atoms may be printed a cell apart.", "the path's start": "Ru52 -2.66 7.81 12.28; Ru53 -1.35 10.10 12.30; Ru55 1.24 5.38 12.36; Ru56 -0.04 7.81 12.30; Ru59 4.15 5.38 12.37; Ru60 2.69 7.87 12.36; Ru65 2.69 6.23 14.04; F66 2.66 6.24 15.89; F67 -1.41 8.59 13.94", "saddle 1": "Ru52 -2.69 7.77 12.27; Ru53 -1.34 10.09 12.31; Ru55 1.24 5.38 12.36; Ru56 -0.04 7.83 12.32; Ru59 4.16 5.38 12.37; Ru60 2.69 7.87 12.36; Ru65 2.69 6.23 14.04; F66 2.67 6.22 15.89; F67 -0.93 8.85 14.00", "saddle 2": "Ru52 -2.68 7.76 12.30; Ru53 -1.37 10.13 12.30; Ru55 1.23 5.36 12.33; Ru56 0.00 7.83 12.31; Ru59 4.16 5.37 12.37; Ru60 2.67 7.86 12.38; Ru65 2.68 5.96 14.05; F66 2.65 5.56 15.86; F67 1.59 7.96 14.20", "the path's end": "Ru52 -2.67 7.76 12.30; Ru53 -1.37 10.12 12.30; Ru55 1.22 5.38 12.35; Ru56 -0.02 7.81 12.29; Ru59 4.17 5.38 12.37; Ru60 2.68 7.87 12.37; Ru65 2.68 5.93 14.07; F66 2.65 5.32 15.83; F67 2.70 7.92 14.48"}, "run_times": ["search for an adatom's site with the learned potential PET-MAD and D3(BJ), 2 runs (70 atoms): 606 to 981 s each on 16 vCPUs (AMD EPYC).", "r²SCAN+rVV10 relaxation, with the learned potential PET-MAD choosing the steps, 13 runs (67 to 70 atoms): 140 to 1,205 s each on 16 vCPUs (AMD EPYC, AMD EPYC 9755, Intel Xeon).", "r²SCAN+rVV10 single point, with a search for lower electronic states, 24 runs (67 to 70 atoms): 572 to 2,876 s each on 16 vCPUs (AMD EPYC, AMD EPYC 9755, Intel Xeon).", "r²SCAN+rVV10 relaxations of a molecule in the DFT code, from several shapes and spins (3 atoms): 2,332 s on 8 vCPUs (Intel Xeon).", "starts for a second search with the learned potential PET-MAD and D3(BJ), 2 runs (70 atoms): 193 to 342 s each on 8 vCPUs (AMD EPYC, Intel Xeon).", "searches for saddles and their ends with a learned potential, and not DFT, 7 runs (70 atoms): 39 to 62 s each on one shared H100.", "single points on a second search's paths with the learned potential PET-MAD and D3(BJ), 2 runs (70 atoms): 33 to 63 s each on 4 vCPUs (AMD EPYC, Intel Xeon).", "search for the step's paths with the learned potential PET-MAD and D3(BJ), 2 runs (70 atoms): 1,903 to 2,353 s each on 16 vCPUs (AMD EPYC).", "r²SCAN+rVV10 search for saddles and their ends in the DFT code, with the learned potential PET-MAD choosing the steps, 2 runs (70 atoms): 3,870 to 14,245 s each on 16 vCPUs (AMD EPYC, AMD EPYC 9755).", "relaxations with the learned potential PET-MAD and D3(BJ) (67 atoms): 352 s on 8 vCPUs (AMD EPYC).", "r²SCAN+rVV10 relaxation of a molecule in the DFT code, with the learned potential PET-MAD choosing the steps, 2 runs (3 atoms): 42 to 46 s each on 8 vCPUs (AMD EPYC).", "r²SCAN+rVV10 single point of a molecule in the DFT code, with a search for lower electronic states, 2 runs (3 atoms): 21 to 30 s each on 8 vCPUs (AMD EPYC).", "rev-vdW-DF2 single point of a molecule in the DFT code, with a search for lower electronic states (3 atoms): 25 s on 8 vCPUs (Intel Xeon).", "RPBE single point of a molecule in the DFT code, with a search for lower electronic states (3 atoms): 15 s on 8 vCPUs (Intel Xeon).", "rev-vdW-DF2 single point, with a search for lower electronic states, 2 runs (70 atoms): 242 to 706 s each on 16 vCPUs (AMD EPYC, AMD EPYC 9755).", "RPBE single point, with a search for lower electronic states, 2 runs (70 atoms): 327 to 589 s each on 16 vCPUs (AMD EPYC 9755, Intel Xeon).", "rev-vdW-DF2 single points on 5 structures in the DFT code, with a search for lower electronic states (70 atoms): 1,329 s on 16 vCPUs (AMD EPYC).", "RPBE single points on 5 structures in the DFT code, with a search for lower electronic states (70 atoms): 1,201 s on 16 vCPUs (AMD EPYC).", "r²SCAN+rVV10 force constants by finite differences in the DFT code, 9 runs (67 to 70 atoms): 1,510 to 3,445 s each on 16 vCPUs (AMD EPYC, AMD EPYC 9755, Intel Xeon).", "r²SCAN+rVV10 force constants by finite differences in the DFT code (3 atoms): 126 s on 8 vCPUs (AMD EPYC).", "search for paths from an adatom's other sides with the learned potential PET-MAD and D3(BJ) (70 atoms): 825 s on 16 vCPUs (AMD EPYC).", "relaxations with a learned potential, and not DFT (70 atoms): 1 s on one shared H100.", "r²SCAN+rVV10 rough relaxation of a proposed saddle across its mode in the DFT code, with the learned potential PET-MAD choosing the steps, 3 runs (70 atoms): 158 to 242 s each on 16 vCPUs (AMD EPYC 9755).", "r²SCAN+rVV10 rough relaxation of a proposed minimum in the DFT code, with the learned potential PET-MAD choosing the steps (70 atoms): 330 s on 16 vCPUs (AMD EPYC 9755).", "rev-vdW-DF2 single points on 4 structures in the DFT code, with a search for lower electronic states (70 atoms): 1,460 s on 16 vCPUs (Intel Xeon 6975P-C).", "RPBE single points on 4 structures in the DFT code, with a search for lower electronic states (70 atoms): 2,000 s on 16 vCPUs (AMD EPYC 9755)."]}